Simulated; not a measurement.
{"formula": "Cs2Hg2F7", "space_group": "P-1", "property": "band gap", "method": {"name": "HSE06, without phonons or spin–orbit coupling, but for the values that name the coupling", "program": "dft", "known_error": "We have no test on such magnets, and in our tests on 44 magnetic insulators of 3d metals HSE06 missed the measured gap by 0.7 eV on average."}, "notes": ["The least direct gap is taken within one spin.", "HSE06's band edges were sought on its k-mesh, at points where the ground state's bands lie at or near their edges, and where its own levels pointed to a narrower gap. So a place that symmetry doesn't fix is usually taken from those bands, and is only rough.", "That is with the moments along c, and is only an estimate, since a magnet's band edges may be other states in the two methods.", "Coordinates of k are in the reciprocal axes of the conventional cell.", "The remaining notes are on the crystal's structure and ground state.", "r²SCAN can choose the wrong magnetic order, or give one to a crystal that really has none."], "caution": "The crystal's structure or ground state is in some doubt; see the notes after the results.", "values": {"band_gap_eV": 0.71, "gap_type": "indirect", "valence_top_at": "near k = (0.43, −0.47, 0.34)", "conduction_bottom_at": "near k = (0.03, −0.25, 0.55)", "least_direct_gap_eV": 0.79, "least_direct_gap_at": "near k = (0.36, −0.47, 0.34)", "band_gap_with_spin_orbit_eV": 0.71, "sizes_of_the_largest_moments_within_atomic_spheres_μB": {"F": 0.24, "Hg": 0.17}}, "structure": {"cell": {"a": 4.818, "b": 6.972, "c": 7.374, "alpha": 109.05, "beta": 103.32, "gamma": 90.75}, "sites": [["Cs", "2i", 0.3431, 0.6116, 0.7905], ["Hg", "2i", 0.1776, 0.9775, 0.305], ["F", "1a", 0, 0, 0], ["F", "2i", 0.151, 0.6673, 0.1838], ["F", "2i", 0.2166, 0.2909, 0.4041], ["F", "2i", 0.2998, 0.9929, 0.6307]], "relaxed_in": "r²SCAN", "starting_structure": "a calculated one from the Alexandria database"}, "ground_state": {"method": "r²SCAN", "program": "dft", "energy_above_hull_meV_per_atom": 22, "band_gap_eV": 0.28, "band_gap_with_spin_orbit_eV": 0.28, "magnetic_order": "ferromagnetic", "kind_of_order_is_decided_in_this_method": false}, "notes_on_the_results": {"notes": ["Both edges belong to the minority spin.", "Spin–orbit coupling doesn't change the gap in r²SCAN on this structure, and so is taken not to change HSE06's.", "The coupling changes the ground state's gap by at most a third, and on average narrows its direct gaps by under a third of the least one, so the bands are taken not to be inverted by it.", "The remaining notes are on the crystal's structure and ground state.", "Started from a learned potential's guess instead, DFT relaxes the crystal into another form, with space group C2/m and 20.00 Å³ per atom, which is 5 meV per atom lower.", "The magnetic order is undecided, since the lowest states are too close to rank with confidence."]}, "run_times": {"this_property": ["HSE06 single point with band energies, 2 runs (11 atoms, 45 k-points, spin-polarised): 38 s (bands at 14 k-points) and 41 s (bands at 9 k-points) on 16 vCPUs (AMD EPYC)."]}}